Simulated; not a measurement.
{"formula": "TiMnPd2", "space_group": "I4/mmm", "property": "orbital make-up of the electronic states", "method": {"name": "r²SCAN, with Löwdin's projections of the states", "program": "our DFT code", "known_error": "In our tests on 61 crystals, our DFT code and VASP agreed within 0.05 eV on a centre and 1 point on a share nine times in ten, but another choice of orbitals often changes a share by 10 to 60% of itself, and typically moves a centre by 0.1 eV, or by 0.3 for an early metal's d and 0.7 for a metal's p."}, "notes": ["Our DFT code projects the states on free atoms' orbitals, made orthogonal by Löwdin's method, and our own script averages over energy, so counts and shares are approximate.", "A shell's centre is the mean energy of the middle 80% of its filled states, over all its element's atoms, and its marks are the means around their 10% and 90% points. Its count includes its share of the bonds, so a formally empty shell has one too.", "Energies are from the Fermi level, and states are counted down to −12 eV, or −17 for Ti 3d. A shell may have gaps between its marks, so its centre is a mean and needn't be a level. Weight in a distant band can pull a mark far out, and the centre too.", "Densities of states are of both spins, and are converged to about 5%, except beside narrow peaks and in dips. Those at the Fermi level are averaged over about 0.1 eV, so beside a steep edge they take in its tail.", "The rest of the states lies in shells that aren't named, such as most elements' outer s, or in no orbital, as between the atoms. Most metals' empty p shells aren't projected on, so their neighbours' counts and shares take in part of that weight.", "The remaining notes are on the crystal's structure and ground state.", "r²SCAN can give a metal moments that are too large, or that the real one lacks, and can choose the wrong order."], "structure": {"cell": {"a": 4.001, "c": 7.507}, "sites": [["Ti", "2a", 0, 0, 0], ["Mn", "2b", 0, 0, 0.5], ["Pd", "4d", 0, 0.5, 0.25]], "relaxed_in": "r²SCAN", "starting_structure": "a calculated one from the Alexandria database"}, "values": {"filled_shells": {"Ti 3d": {"electrons_per_atom": 2.8, "centre_eV": -2.1, "lower_mark_eV": -5.0, "upper_mark_eV": -0.3}, "Mn 3d": {"electrons_per_atom": 5.5, "centre_eV": -3.35, "lower_mark_eV": -5.0, "upper_mark_eV": -1.5}, "Pd 4d": {"electrons_per_atom": 9.3, "centre_eV": -3.78, "lower_mark_eV": -5.2, "upper_mark_eV": -2.1}}, "states_at_the_fermi_level_per_eV_per_atom": 0.41, "mean_states_per_eV_per_atom_in_ranges_from_the_fermi_level": {"−1.5 to 0 eV": 0.56, "−0.3 to 0 eV": 0.49, "0 to 0.3 eV": 0.91, "0 to 1.5 eV": 0.96}, "shares_at_the_fermi_level_percent": {"Ti 3d": 50, "Mn 3d": 20, "Pd 4d": 17, "the rest": 13}, "states_at_the_fermi_level_per_eV_per_atom_of_its_element": {"Ti 3d": 0.83, "Mn 3d": 0.33, "Pd 4d": 0.14}}, "ground_state": {"method": "r²SCAN", "program": "our DFT code", "energy_above_hull_meV_per_atom": 18, "magnetic_order": "antiferromagnetic"}, "notes_on_the_results": {"notes": ["Within 1.5 eV of the Fermi level the density of states, per eV and atom and averaged over about 0.1 eV, is highest (1.35) at +1.00 eV. Within 1.5 eV of the Fermi level it is lowest (0.36) at −0.05 eV."]}, "run_times": {"this_property": ["Our DFT code, r²SCAN single point with density of states (8 atoms, 405 k-points, 2,304-point k-mesh for the density of states, spin-polarised): 16 s on 16 vCPUs (AMD EPYC)."]}}